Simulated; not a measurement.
{"series": "Core levels after a step on several surfaces: first Ta(NMe₂)₅ binds at X–H and loses NMe₂ as HNMe₂; and in this step the grafted group loses NMe₂ as HNMe₂ to another X–H", "what_changes": "the surface", "about": "These values are gathered from the members' own records, and the series may have further members that aren't given here. A pair of members is compared in the methods that have both. The methods disagree on it if two put it in opposite orders, each by more than any stated margin, and it's otherwise too close to tell if one is within that margin. Signs are counted likewise. A percentage is null where the mean size is within the margin. Agreement between methods doesn't show that they're right.", "quantities": [{"quantity": "Ta 4f7/2 binding energy from the clean face's vacuum level, in eV", "methods_and_checks": ["Plane-wave PAW DFT in VASP 6.6.1, as the difference of total energies with and without a core hole, corrected on a surface for the hole's periodic images. Each functional takes the same structure, which r²SCAN+rVV10 in our DFT code relaxed, mostly from a learned potential's proposal. Each element's binding energies are tied to one measured line, so the functionals' agreement on their size shows little, and it's their changes between members that test them. The runs have a frozen core, and on our test molecules r²SCAN's 2p shifts of Al, Si, P and S were on average 6 to 7% larger than all-electron PySCF's, by up to 0.6 eV, and some metals' were off by as large a share or more. A small shift whose initial- and final-state parts nearly cancel can be off by a larger one. A member with unlike atoms of an element gives the sort that its note names. Unless the quantity names an element, that atom can be of another element from one member to the next, as the one that binds comes first. Outside metals each face has its own zero, its vacuum level, so a change of binding energy between faces includes that of their potentials, and spectra wouldn't show it as it stands. Members can differ in their site and coverage, and their own records have the known errors."], "members": [{"member": "amorphous InGaZnO₄ with 6.9 OH per nm²", "note": "4f7/2 of Ta in C6H18N3Ta, bonded to 3 N, and to 2 O of the surface; its sort is unchecked against measurements", "r²SCAN": 30.33, "HSE06": 30.37, "PBEsol": 29.75}, {"member": "amorphous SiO₂ with 4.1 OH per nm²", "note": "4f7/2 of Ta in C6H18N3Ta, bonded to 3 N, and to 2 O of the surface; its sort is unchecked against measurements", "r²SCAN": 30.56, "HSE06": 30.53, "PBEsol": 30.03}, {"member": "amorphous Ta₂O₅ with 4.7 OH per nm²", "note": "4f7/2 of Ta in C6H18N3Ta, bonded to 3 N, and to 2 O of the surface; its sort is unchecked against measurements", "r²SCAN": 30.28, "HSE06": 30.29, "PBEsol": 29.74}, {"member": "hydroxylated hexagonal La₂O₃(0001), with 10.0 OH per nm²", "note": "4f7/2 of Ta in C6H18N3Ta, bonded to 3 N, and to 3 O of the surface; its own record has a doubt; its sort is unchecked against measurements. Its energy was slow to settle, as La₂O₃'s is without a hole too.", "r²SCAN": 28.16, "HSE06": 28.13, "PBEsol": 27.65}], "agreement": {"margin": 0.1, "all methods": {"on_each_member's_sign": {"agree": 4, "disagree": 0}, "on_each_pair's_order": {"agree": 5, "disagree": 0, "too_close_to_tell": 1}}, "HSE06 against r²SCAN": {"on_each_member's_sign": {"agree": 4, "disagree": 0}, "on_each_pair's_order": {"agree": 5, "disagree": 0, "too_close_to_tell": 1}, "mean_difference": -0.0025, "mean_absolute_difference_as_percent_of_the_mean_size": 0.1, "mean_absolute_difference_in_changes_between_members_as_percent_of_their_mean_size": 3.4}, "PBEsol against r²SCAN": {"on_each_member's_sign": {"agree": 4, "disagree": 0}, "on_each_pair's_order": {"agree": 5, "disagree": 0, "too_close_to_tell": 1}, "mean_difference": -0.54, "mean_absolute_difference_as_percent_of_the_mean_size": 1.8, "mean_absolute_difference_in_changes_between_members_as_percent_of_their_mean_size": 3.0}}}, {"quantity": "N 1s binding energy from the clean face's vacuum level, in eV", "methods_and_checks": ["Plane-wave PAW DFT in VASP 6.6.1, as the difference of total energies with and without a core hole, corrected on a surface for the hole's periodic images. Each functional takes the same structure, which r²SCAN+rVV10 in our DFT code relaxed, mostly from a learned potential's proposal. Each element's binding energies are tied to one measured line, so the functionals' agreement on their size shows little, and it's their changes between members that test them. The runs have a frozen core, and on our test molecules r²SCAN's 2p shifts of Al, Si, P and S were on average 6 to 7% larger than all-electron PySCF's, by up to 0.6 eV, and some metals' were off by as large a share or more. A small shift whose initial- and final-state parts nearly cancel can be off by a larger one. A member with unlike atoms of an element gives the sort that its note names. Unless the quantity names an element, that atom can be of another element from one member to the next, as the one that binds comes first. Outside metals each face has its own zero, its vacuum level, so a change of binding energy between faces includes that of their potentials, and spectra wouldn't show it as it stands. Members can differ in their site and coverage, and their own records have the known errors."], "members": [{"member": "amorphous InGaZnO₄ with 6.9 OH per nm²", "note": "1s of N in C6H18N3Ta, bonded to 2 C and Ta; the mean of 2 at 403.31 and 1 at 403.92 in r²SCAN; its sort is unchecked against measurements", "r²SCAN": 403.51, "HSE06": 403.63, "PBEsol": 403.61}, {"member": "amorphous SiO₂ with 4.1 OH per nm²", "note": "1s of N in C6H18N3Ta, bonded to 2 C and Ta; its sort is unchecked against measurements", "r²SCAN": 403.73, "HSE06": 403.78, "PBEsol": 403.86}, {"member": "amorphous Ta₂O₅ with 4.7 OH per nm²", "note": "1s of N in C6H18N3Ta, bonded to 2 C and Ta; its sort is unchecked against measurements", "r²SCAN": 403.63, "HSE06": 403.74, "PBEsol": 403.72}, {"member": "hydroxylated hexagonal La₂O₃(0001), with 10.0 OH per nm²", "note": "1s of N in C6H18N3Ta, bonded to 2 C and Ta; the mean of 2 at 400.75 and 1 at 401.22 in r²SCAN; its own record has a doubt; its sort is unchecked against measurements. At least one line's energy was slow to settle, as La₂O₃'s is without a hole too.", "r²SCAN": 400.91, "HSE06": 400.95, "PBEsol": 401.08}], "agreement": {"margin": 0.1, "all methods": {"on_each_member's_sign": {"agree": 4, "disagree": 0}, "on_each_pair's_order": {"agree": 5, "disagree": 0, "too_close_to_tell": 1}}, "HSE06 against r²SCAN": {"on_each_member's_sign": {"agree": 4, "disagree": 0}, "on_each_pair's_order": {"agree": 5, "disagree": 0, "too_close_to_tell": 1}, "mean_difference": 0.08, "mean_absolute_difference_as_percent_of_the_mean_size": 0.0, "mean_absolute_difference_in_changes_between_members_as_percent_of_their_mean_size": 3.5}, "PBEsol against r²SCAN": {"on_each_member's_sign": {"agree": 4, "disagree": 0}, "on_each_pair's_order": {"agree": 5, "disagree": 0, "too_close_to_tell": 1}, "mean_difference": 0.123, "mean_absolute_difference_as_percent_of_the_mean_size": 0.0, "mean_absolute_difference_in_changes_between_members_as_percent_of_their_mean_size": 3.1}}}, {"quantity": "C 1s binding energy from the clean face's vacuum level, in eV", "methods_and_checks": ["Plane-wave PAW DFT in VASP 6.6.1, as the difference of total energies with and without a core hole, corrected on a surface for the hole's periodic images. Each functional takes the same structure, which r²SCAN+rVV10 in our DFT code relaxed, mostly from a learned potential's proposal. Each element's binding energies are tied to one measured line, so the functionals' agreement on their size shows little, and it's their changes between members that test them. The runs have a frozen core, and on our test molecules r²SCAN's 2p shifts of Al, Si, P and S were on average 6 to 7% larger than all-electron PySCF's, by up to 0.6 eV, and some metals' were off by as large a share or more. A small shift whose initial- and final-state parts nearly cancel can be off by a larger one. A member with unlike atoms of an element gives the sort that its note names. Unless the quantity names an element, that atom can be of another element from one member to the next, as the one that binds comes first. Outside metals each face has its own zero, its vacuum level, so a change of binding energy between faces includes that of their potentials, and spectra wouldn't show it as it stands. Members can differ in their site and coverage, and their own records have the known errors."], "members": [{"member": "amorphous InGaZnO₄ with 6.9 OH per nm²", "note": "1s of C in C6H18N3Ta, bonded to 3 H and N; its sort is unchecked against measurements", "r²SCAN": 291.03, "HSE06": 291.12, "PBEsol": 290.92}, {"member": "amorphous SiO₂ with 4.1 OH per nm²", "note": "1s of C in C6H18N3Ta, bonded to 3 H and N; its sort is unchecked against measurements", "r²SCAN": 290.91, "HSE06": 290.95, "PBEsol": 290.85}, {"member": "amorphous Ta₂O₅ with 4.7 OH per nm²", "note": "1s of C in C6H18N3Ta, bonded to 3 H and N; its sort is unchecked against measurements", "r²SCAN": 290.61, "HSE06": 290.67, "PBEsol": 290.53}, {"member": "hydroxylated hexagonal La₂O₃(0001), with 10.0 OH per nm²", "note": "1s of C in C6H18N3Ta, bonded to 3 H and N; its own record has a doubt; its sort is unchecked against measurements. Its energy was slow to settle, as La₂O₃'s is without a hole too.", "r²SCAN": 289.08, "HSE06": 289.1, "PBEsol": 289.03}], "agreement": {"margin": 0.1, "all methods": {"on_each_member's_sign": {"agree": 4, "disagree": 0}, "on_each_pair's_order": {"agree": 5, "disagree": 0, "too_close_to_tell": 1}}, "HSE06 against r²SCAN": {"on_each_member's_sign": {"agree": 4, "disagree": 0}, "on_each_pair's_order": {"agree": 6, "disagree": 0}, "mean_difference": 0.0525, "mean_absolute_difference_as_percent_of_the_mean_size": 0.0, "mean_absolute_difference_in_changes_between_members_as_percent_of_their_mean_size": 3.7}, "PBEsol against r²SCAN": {"on_each_member's_sign": {"agree": 4, "disagree": 0}, "on_each_pair's_order": {"agree": 5, "disagree": 0, "too_close_to_tell": 1}, "mean_difference": -0.075, "mean_absolute_difference_as_percent_of_the_mean_size": 0.0, "mean_absolute_difference_in_changes_between_members_as_percent_of_their_mean_size": 3.3}}}, {"quantity": "shift from the substrate's own line, of a surface atom that the species has changed, in eV", "methods_and_checks": ["Plane-wave PAW DFT in VASP 6.6.1, as the difference of total energies with and without a core hole, corrected on a surface for the hole's periodic images. Each functional takes the same structure, which r²SCAN+rVV10 in our DFT code relaxed, mostly from a learned potential's proposal. Each element's binding energies are tied to one measured line, so the functionals' agreement on their size shows little, and it's their changes between members that test them. The runs have a frozen core, and on our test molecules r²SCAN's 2p shifts of Al, Si, P and S were on average 6 to 7% larger than all-electron PySCF's, by up to 0.6 eV, and some metals' were off by as large a share or more. A small shift whose initial- and final-state parts nearly cancel can be off by a larger one. A member with unlike atoms of an element gives the sort that its note names. Unless the quantity names an element, that atom can be of another element from one member to the next, as the one that binds comes first. Outside metals each face has its own zero, its vacuum level, so a change of binding energy between faces includes that of their potentials, and spectra wouldn't show it as it stands. Members can differ in their site and coverage, and their own records have the known errors."], "members": [{"member": "amorphous InGaZnO₄ with 6.9 OH per nm²", "note": "1s of surface O bonded to Ga and In, and to Ta of the species; its sort is unchecked against measurements", "r²SCAN": 0.96, "HSE06": 1.03, "PBEsol": 0.91}, {"member": "amorphous SiO₂ with 4.1 OH per nm²", "note": "1s of surface O bonded to Si, and to Ta of the species; its sort is unchecked against measurements", "r²SCAN": -1.82, "HSE06": -1.77, "PBEsol": -1.71}, {"member": "amorphous Ta₂O₅ with 4.7 OH per nm²", "note": "1s of surface O bonded to 2 Ta, and to Ta of the species; its sort is unchecked against measurements", "r²SCAN": 0.45, "HSE06": 0.46, "PBEsol": 0.39}, {"member": "hydroxylated hexagonal La₂O₃(0001), with 10.0 OH per nm²", "note": "1s of surface O bonded to 2 La, and to Ta of the species; its own record has a doubt; its sort is unchecked against measurements. Its energy was slow to settle, as La₂O₃'s is without a hole too.", "r²SCAN": 0.62, "HSE06": 0.66, "PBEsol": 0.53}], "agreement": {"margin": 0.1, "all methods": {"on_each_member's_sign": {"agree": 4, "disagree": 0}, "on_each_pair's_order": {"agree": 6, "disagree": 0}}, "HSE06 against r²SCAN": {"on_each_member's_sign": {"agree": 4, "disagree": 0}, "on_each_pair's_order": {"agree": 6, "disagree": 0}, "mean_difference": 0.0425, "mean_absolute_difference_as_percent_of_the_mean_size": 4.4, "mean_absolute_difference_in_changes_between_members_as_percent_of_their_mean_size": 2.2}, "PBEsol against r²SCAN": {"on_each_member's_sign": {"agree": 4, "disagree": 0}, "on_each_pair's_order": {"agree": 6, "disagree": 0}, "mean_difference": -0.0225, "mean_absolute_difference_as_percent_of_the_mean_size": 8.1, "mean_absolute_difference_in_changes_between_members_as_percent_of_their_mean_size": 7.2}}}]}